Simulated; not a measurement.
{"formula": "CsSbS2", "space_group": "P2_1/c", "property": "surface energy and band edges", "of": {"face": "(1 0 0)", "termination": "Sb, with S at 0.65 Å beneath it as cut"}, "method": {"name": "r²SCAN+rVV10 on a slab, with HSE06 for the band edges that are marked so", "program": "dft", "known_error": "In our tests on ten faces, ionisation energies were on average 0.4 eV off in HSE06 and 0.8 in r²SCAN, and up to 1.1 and 1.7 too low (MgO), and seven faces' affinities 0.3 and 0.4 eV off on average, and up to 0.9 and 1.2; the surface energy is untested."}, "notes": ["The band edges are the crystal's own, and leave out the face's states in the gap.", "The cut breaks only long contacts, 5.7 Sb–S (2.99 Å) per nm², for the two new faces together.", "The slab is bare and stoichiometric. A learned potential (PET-OMat) chose its cut and starting positions, from which r²SCAN+rVV10 relaxed it, with its middle held. A reconstruction may have been missed.", "The values leave out spin–orbit coupling.", "The remaining notes are on the crystal's structure and ground state.", "The gap in r²SCAN+rVV10 is typically 20 to 30% too narrow, by our tests."], "values": {"surface_energy_J_per_m2": 0.18, "ionisation_energy_eV": 4.81, "electron_affinity_eV": 2.66, "ionisation_energy_hse06_eV": 5.08, "electron_affinity_hse06_eV": 2.46, "gap_at_face_eV": 2.01, "empty_surface_states_below_conduction_bottom_eV": 0.15, "tensile_surface_stress_averaged_over_directions_N_per_m": 0.2, "outer_atoms_move_out_from_slab_middle_A": {"Sb": 0.0}}, "structure": {"cell": {"a": 7.539, "b": 9.802, "c": 7.121, "beta": 102.32}, "sites": [["Cs", "4e", 0.1564, 0.0688, 0.2896], ["Sb", "4e", 0.4059, 0.6675, 0.3617], ["S", "4e", 0.1849, 0.7452, 0.547], ["S", "4e", 0.3174, 0.0655, 0.8019]], "relaxed_in": "r²SCAN+rVV10", "starting_structure": "a measured one from the Crystallography Open Database", "slab": {"atoms": 48, "thickness_A": 22.1, "surface_cell": {"a": 7.12, "b": 9.8, "gamma": 90.0}}}, "ground_state": {"method": "r²SCAN+rVV10", "program": "dft", "energy_above_hull_meV_per_atom": 0, "magnetic_order": "none"}, "notes_on_the_results": {"notes": ["Another cut of this face gives 0.26 J/m²."]}, "run_times": {"this_property": ["The learned potential PET-OMat, first guess at the structure, which DFT may not use (16 atoms): 13 s on 4 vCPUs (Intel Xeon).", "The learned potential PET-OMat, screening and relaxations of candidate slabs, 3 runs (at most 128 atoms): from 62 s (1 face) to 7.5 min (15 faces) on 16 vCPUs (AMD EPYC), summing to 9.7 min.", "r²SCAN+rVV10 relaxation in a fixed cell, 10 runs (cell with vacuum): from 18 s (32 atoms, 6 k-points, 6 steps) to 60 s (48 atoms, 9 k-points, 12 steps) on 16 vCPUs (AMD EPYC), summing to 6.0 min.", "r²SCAN+rVV10 single point, 9 runs: from 14 s (16 atoms, 3×3×3 k-mesh) to 33 s (32 atoms, 9 k-points, cell with vacuum) on 4 vCPUs, summing to 3.6 min.", "r²SCAN+rVV10 single point, 8 runs (cell with vacuum): from 14 s (32 atoms, 9 k-points) to 31 s (48 atoms, 9 k-points) on 16 vCPUs (AMD EPYC), summing to 2.8 min.", "r²SCAN+rVV10 single point with band energies, 5 runs (48 atoms, cell with vacuum): from 42 s (9 k-points, bands at 14 k-points) to 78 s (6 k-points, bands at 17 k-points) on 16 vCPUs (AMD EPYC), summing to 4.6 min.", "r²SCAN+rVV10 single point with band energies (16 atoms, 20 k-points, bands at 1 k-point): 11 s on 4 vCPUs (AMD EPYC).", "HSE06 single point with band energies (16 atoms, 20 k-points, bands at 4 k-points): 24 s on 16 vCPUs (AMD EPYC).", "HSE06 single point, 4 runs (32 atoms, cell with vacuum): from 36 s (2 k-points) to 54 s (4 k-points) on 16 vCPUs (AMD EPYC), summing to 3.0 min.", "Together these used 7.3 vCPU-hours.", "These runs were for 5 cuts of its faces together."]}}